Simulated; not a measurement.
{"film": "amorphous In–Zn oxide (In:Zn = 1:3)", "defect": "an oxygen vacancy", "method": "Plane-wave PAW DFT in VASP 6.6.1, with the potentials In_d, Ga_d_GW, Zn, O and H, at 450 eV, in a periodic amorphous cell of about 72 metal atoms, made self-consistent at the one k-point (¼, ¼, ¼). Each run begins with a rough one in PBEsol, which in a charged cell gives a BRMIX warning, as it starts from neutral atoms. Every run is a single point at a structure that r²SCAN relaxed in our DFT code, in a cell that a learned potential had quenched. A defect's structure is a minimum from a search about one site. It needn't be the lowest there, nor its charge the stable one. The cell has one defect for about 100 O, and a uniform background cancels any charge. Its O are matched to the perfect film's by the least movement, which also names any vacant site, and a distance from the defect is from the nearest of that site and its H. The O K edge is the absorption of X-rays by one O's 1s electron, in the dipole approximation, as the mean of three polarisations. The cell is made self-consistent, without spin, with a whole 1s electron or half of one taken from that O and from the cell, in the meta-GGA r²SCAN or LAK. With that density held, the empty levels are found at four special k-points. A line's energy is its level, plus the cost in total energy of the whole hole in the same functional, plus one constant for each method, which puts crystalline ZnO's highest peak at 537.6 eV, the median of seven published spectra, which span 1.1 eV. Lines are Gaussians, 1 eV wide at half height, and there are no vibrations or excitations of a second electron. Everything is for 528 to 548 eV. The edge is where the cross-section first reaches 0.25 Mb, the mean energy is weighted by it, and a peak is a maximum that stands out by 3% of the highest. An initial-state shift is the depth of r²SCAN's 1s level with no hole, less the mean in the perfect cell. For that, the levels of the half of the atoms that lie furthest from the defect are aligned with the perfect cell's. The O is the hydroxyl's, or at a vacancy the one within 4 Å whose level the vacancy changes most, up or down. It's compared with the O at the same site of the perfect film. A film's spectrum would be the mean over all its O. In, Ga and Zn count as bonded to O within 2.65, 2.35 and 2.5 Å, and to H within 2.45, 2.2 and 2.25, and H to O within 1.3.", "film's_making": "The film is modelled by 7 cubic, periodic and stoichiometric cells of 153 atoms, with no surface and no hydrogen of their own. A learned potential cooled each from a melt, at 30 K/ps from 1,900 to 700 K, at no pressure. Most compositions were cooled more slowly, but those like this one then tend to crystallise. 3 more of this film's cells were dropped for beginning to crystallise. r²SCAN relaxed the cells to zero pressure, though a cube keeps a shear stress of about 1 GPa, and aged them: it put a vacancy (neutral, and +2) or a proton at each O, or a hydride beside each metal atom, relaxed, undid that and relaxed again, and kept any form that was over 0.04 eV lower with no O–O or metal–metal bond. A wider search can still find lower ones. A sputtered or ALD film isn't made so, and its structure may differ.", "known_errors": "At three sites in r²SCAN with a whole hole, a 3×3×3 mesh in place of the four k-points changed the cross-section by 1% on average, and moved the edge and peaks by at most 0.1 eV, though a faint peak can come or go. No larger cell was tried, and no second code has repeated a spectrum.", "lab_check": "Six measured peaks of crystalline β-Ga₂O₃, In₂O₃ and Mg(OH)₂ were compared with our nearest ones. On the scale that we had fixed beforehand, from the highest peaks of ZnO and MgO, r²SCAN's with a whole hole were 1.0 eV off on average, or 30% of the peaks' spacing, which misses our bar of 15%. That matched different peaks of MgO, so after seeing the spectra we set the scale here on ZnO alone. On it the miss is 0.5 eV (15%) with a whole hole in either functional, which is no fresh test. Half a hole does as well on the oxides, but gives no separate first peak in the hydroxide. The heights weren't checked, and we found no measured spectrum of a film like these or of a defect.", "series": "O K edges: oxygen vacancies in amorphous In–Zn oxide (In:Zn = 1:3)", "cell": {"name": "cell 7, site 129", "atoms_with_no_defect": "In18 Zn54 O81", "side_Å": 12.42, "film's_density_g/cm³": 6.03}, "charge": "0", "metals_about_the_vacant_site_in_the_perfect_film": "InZn3", "atoms_within_4_Å_of_the_defect_or_described_below,_by_their_numbers_in_this_cell,_xyz_in_Å": "the vacant site: 0.00 0.00 0.00; Zn 57: -0.30 0.19 1.51; Zn 32: -1.16 -1.21 -0.57; Zn 36: 1.39 -1.08 -0.30; In 8: -0.43 2.51 -0.29; O 117: 0.46 2.11 1.66; O 95: 1.96 -0.33 -2.11; O 89: 0.79 -0.95 2.75; O 126: -0.47 1.88 -2.32; O 141: -0.80 -1.34 -2.62; Zn 59: 0.29 0.14 -3.05; O 91: -2.39 1.96 0.17; O 151: 3.15 -0.18 0.28; O 116: -3.07 -0.74 -0.45; O 142: 1.78 2.60 -0.89; O 110: -1.71 0.93 2.78; O 79: 1.74 -2.82 0.72; Zn 64: 2.99 1.12 -1.18; O 144: -0.95 -3.20 -0.68; In 7: 2.92 -1.04 2.21", "about_this_form": ["In r²SCAN this form's highest filled level lies 0.3 to 0.7 eV under the conduction edge. ", "The perfect film here is a lower form of the cell, to which the search for this defect led."], "O": "atom 117", "is": "the most changed O within 4 Å", "neighbours_(and_how_many_O_each_metal_has)": "Zn at 2.06 Å (3 O), In at 2.12 Å (5 O), In at 2.17 Å (5 O), In at 2.33 Å (6 O)", "from_the_defect_Å": 2.72, "in_the_perfect_film": "Zn at 2.09 Å (4 O), In at 2.17 Å (6 O), In at 2.26 Å (6 O), In at 2.27 Å (6 O), Zn at 2.34 Å (4 O)", "moved_from_there_Å": 0.37, "initial-state_shift_in_r²SCAN_eV": 0.17, "of_which_the_change_from_the_perfect_film_eV": 0.15, "absorption_in_the_perfect_film": {"cross-section_in_Mb_at_every_0.5_eV_from_528_eV": {"r²SCAN, whole hole": "0.00 0.00 0.00 0.00 0.01 0.03 0.08 0.20 0.48 0.83 1.07 0.97 0.77 0.66 0.65 0.72 0.75 0.72 0.72 0.79 0.77 0.66 0.62 0.63 0.62 0.60 0.55 0.45 0.40 0.37 0.32 0.30 0.29 0.29 0.29 0.32 0.34 0.35 0.35 0.37 0.35", "r²SCAN, half a hole": "0.00 0.00 0.00 0.01 0.03 0.07 0.14 0.29 0.52 0.86 1.14 1.08 0.87 0.72 0.71 0.77 0.79 0.77 0.88 1.04 1.01 0.87 0.80 0.78 0.77 0.75 0.68 0.60 0.53 0.45 0.40 0.38 0.36 0.34 0.35 0.37 0.38 0.39 0.41 0.41 0.39", "LAK, whole hole": "0.00 0.00 0.00 0.00 0.01 0.03 0.09 0.22 0.49 0.82 1.03 0.94 0.75 0.65 0.64 0.71 0.74 0.69 0.68 0.75 0.72 0.62 0.58 0.59 0.59 0.57 0.54 0.46 0.41 0.37 0.32 0.30 0.29 0.29 0.29 0.32 0.34 0.34 0.34 0.35 0.34"}, "peaks_in_eV_(and_Mb)": {"r²SCAN, whole hole": "533.1 (1.08), 535.9 (0.75), 537.7 (0.80)", "r²SCAN, half a hole": "533.1 (1.16), 537.6 (1.05), 547.2 (0.42)", "LAK, whole hole": "533.1 (1.04), 535.9 (0.74), 537.7 (0.75)"}, "edge_eV": {"r²SCAN, whole hole": 531.61, "r²SCAN, half a hole": 531.4, "LAK, whole hole": 531.57}, "mean_energy_eV": {"r²SCAN, whole hole": 538.25, "r²SCAN, half a hole": 538.35, "LAK, whole hole": 538.24}}, "absorption_with_the_defect": {"cross-section_in_Mb_at_every_0.5_eV_from_528_eV": {"r²SCAN, whole hole": "0.00 0.00 0.00 0.00 0.02 0.06 0.17 0.40 0.74 1.04 1.16 0.90 0.64 0.52 0.49 0.52 0.54 0.51 0.51 0.56 0.59 0.59 0.61 0.63 0.64 0.65 0.63 0.53 0.48 0.47 0.43 0.40 0.37 0.33 0.34 0.34 0.32 0.33 0.33 0.31 0.31", "r²SCAN, half a hole": "0.00 0.00 0.00 0.02 0.06 0.13 0.25 0.46 0.75 1.20 1.36 1.06 0.77 0.64 0.62 0.65 0.60 0.54 0.59 0.67 0.71 0.71 0.72 0.73 0.77 0.81 0.73 0.65 0.63 0.57 0.52 0.47 0.41 0.40 0.40 0.38 0.37 0.37 0.36 0.34 0.37", "LAK, whole hole": "0.00 0.00 0.00 0.00 0.02 0.08 0.19 0.43 0.75 1.03 1.12 0.85 0.62 0.51 0.47 0.50 0.52 0.50 0.49 0.55 0.57 0.57 0.57 0.59 0.61 0.63 0.62 0.53 0.48 0.47 0.43 0.40 0.36 0.32 0.33 0.33 0.31 0.32 0.32 0.30 0.31"}, "peaks_in_eV_(and_Mb)": {"r²SCAN, whole hole": "532.9 (1.17), 535.9 (0.54), 540.6 (0.66)", "r²SCAN, half a hole": "532.9 (1.38), 540.4 (0.81)", "LAK, whole hole": "532.8 (1.14), 535.9 (0.52), 540.7 (0.64)"}, "edge_eV": {"r²SCAN, whole hole": 531.22, "r²SCAN, half a hole": 530.99, "LAK, whole hole": 531.17}, "mean_energy_eV": {"r²SCAN, whole hole": 538.27, "r²SCAN, half a hole": 538.23, "LAK, whole hole": 538.25}}, "change_from_the_perfect_film_eV": {"edge": {"r²SCAN, whole hole": -0.39, "r²SCAN, half a hole": -0.41, "LAK, whole hole": -0.4}, "mean energy": {"r²SCAN, whole hole": 0.02, "r²SCAN, half a hole": -0.12, "LAK, whole hole": 0.01}}, "run_times": ["r²SCAN ground state, with core levels and field gradients, in VASP, 2 runs (152 to 153 atoms): 467 to 478 s each on 16 vCPUs (AMD EPYC, Intel Xeon).", "r²SCAN single point with a core hole, and its absorption at that density, in VASP, 2 runs (152 to 153 atoms): 1,127 to 1,426 s each on 16 vCPUs (AMD EPYC, Intel Xeon).", "r²SCAN single point with half a core hole, and its absorption at that density, in VASP, 2 runs (152 to 153 atoms): 1,806 to 5,789 s each on 16 vCPUs (AMD EPYC, Intel Xeon).", "LAK single point with a core hole, and its absorption at that density, in VASP, 2 runs (152 to 153 atoms): 1,627 to 2,032 s each on 16 vCPUs (AMD EPYC).", "LAK ground state, with core levels and field gradients, in VASP, 2 runs (152 to 153 atoms): 416 to 537 s each on 16 vCPUs (Intel Xeon)."]}